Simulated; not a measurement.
{"formula": "La2IrPd", "space_group": "P2_1/m", "property": "Mössbauer parameters", "of": {"nucleus": "193Ir"}, "method": {"name": "r²SCAN", "program": "dft", "known_error": "These runs use's own PAW data, which differ from the ground state's."}, "notes": ["Spin–orbit coupling is left out, which can move the gradients at and beside Ir. In our tests it moved some heavy elements' by next to nothing, and Bi's in Bi₂Se₃ by over half."], "structure": {"cell": {"a": 6.044, "b": 4.341, "c": 8.026, "beta": 109.88}, "sites": [["La", "2e", 0.2232, 0.25, 0.4411], ["La", "2e", 0.2309, 0.25, 0.9228], ["Ir", "2e", 0.6809, 0.25, 0.2917], ["Pd", "2e", 0.6758, 0.25, 0.7942]], "relaxed_in": "r²SCAN", "starting_structure": "a calculated one from the Open Quantum Materials Database"}, "values": {"sites": {"Ir": {"isomer_shift_mm_per_s": 2.58, "quadrupole_splitting_mm_per_s": -2.43, "Vzz_1e21_V_per_m2": -14.5, "asymmetry": 0.72, "Vzz_axis": "towards a neighbouring La"}}}, "ground_state": {"method": "r²SCAN", "program": "dft", "energy_above_hull_meV_per_atom": 0, "magnetic_order": "none"}, "notes_on_the_results": {"notes": ["The parameters are for atoms at rest. Velocities are for the γ ray of 73 keV. The splitting has the sign of eQVzz, for the ground level's tabulated quadrupole moment Q of +751 mb (Stone, IAEA, INDC(NDS)-0833, 2021).", "By Löwdin's projections in the DFT code, Ir's d orbitals hold 8.16 electrons, and dxy + dx²−y² − (dxz + dyz)/2 − dz² is 0.00, with z along the axis of Vzz. These counts move charge from anions to cations, so they compare only between sites with like neighbours, and to about 0.03 electron. A positive imbalance makes Vzz more positive, but uneven p orbitals, which aren't counted, often outweigh it.", "The isomer shift is against Ir metal, from the density at the nucleus by a straight line that is fitted to the measured shifts of 7 sites. So few sites make the known error itself unsure, and five of them are complex ions, which we calculated in salts of our own choice."]}, "run_times": {"this_property": ["r²SCAN single point with electric field gradients (8 atoms, 2,040 k-points): 65 s on 16 vCPUs (Intel Xeon).", "r²SCAN single point with electric field gradients on a coarser k-mesh as a check (8 atoms, 960 k-points): 1.8 min on 4 vCPUs (Intel Xeon).", "r²SCAN single point (8 atoms, 432 k-points): 17 s on 16 vCPUs (AMD EPYC).", "Together these used 29 vCPU-minutes."]}}